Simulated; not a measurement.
{"formula": "C15H18N2O4S", "space_group": "P-1", "property": "effective masses", "method": {"name": "r²SCAN+rVV10 without spin–orbit coupling or phonons, as the bare bands' conductivity masses, averaged over each edge's carriers at 300 K", "program": "The DFT code and BoltzTraP2 26.3.1"}, "notes": ["A carrier's mass is the harmonic mean over directions.", "The distance to the next band is the least at one k-point, among the states within 0.1 eV of the edge.", "A density-of-states mass gives the effective density of states at 300 K, and can lie under the conductivity mass where a band isn't parabolic.", "Values are capped at 50 mₑ. A heavier mass is only rough, and the interpolation's noise can make it far too light.", "Coordinates of k are in the reciprocal axes of the conventional cell.", "The remaining notes are on the crystal's structure and ground state.", "In a crystal of molecules, the gap in r²SCAN+rVV10 was typically 35 to 45% narrower than by G₀W₀ in our tests."], "caution": "Some of these results are doubtful; see the notes after them.", "structure": {"cell": {"a": 8.088, "b": 9.72, "c": 10.288, "alpha": 94.61, "beta": 108.71, "gamma": 107.03}, "sites": [["C", "2i", 0.0085, 0.1233, 0.1744], ["C", "2i", 0.0159, 0.0864, 0.7094], ["C", "2i", 0.1787, 0.99, 0.9056], ["C", "2i", 0.1898, 0.1243, 0.839], ["C", "2i", 0.2273, 0.6383, 0.1483], ["C", "2i", 0.2291, 0.6288, 0.7217], ["C", "2i", 0.2375, 0.642, 0.859], ["C", "2i", 0.2464, 0.5062, 0.6553], ["C", "2i", 0.253, 0.6158, 0.2955], ["C", "2i", 0.2546, 0.5287, 0.932], ["C", "2i", 0.2612, 0.3994, 0.8628], ["C", "2i", 0.2622, 0.393, 0.7265], ["C", "2i", 0.2687, 0.2721, 0.9303], ["C", "2i", 0.3162, 0.0357, 0.8362], ["C", "2i", 0.4164, 0.0934, 0.3216], ["H", "2i", -0.0091, 0.7648, 0.8057], ["H", "2i", 0.0413, 0.1112, 0.6148], ["H", "2i", 0.0736, 0.8558, 0.27], ["H", "2i", 0.1013, 0.1224, 0.1171], ["H", "2i", 0.1209, 0.5982, 0.3103], ["H", "2i", 0.2304, 1.004, 0.0183], ["H", "2i", 0.3533, 0.7168, 0.3662], ["H", "2i", 0.2115, 0.7173, 0.6669], ["H", "2i", 0.2339, 0.7401, 0.9127], ["H", "2i", 0.2493, 0.4981, 0.5505], ["H", "2i", 0.2795, 0.2983, 0.6768], ["H", "2i", 0.2905, 0.977, 0.7339], ["H", "2i", 0.3039, 0.4589, 0.1165], ["H", "2i", 0.3021, 0.525, 0.3222], ["H", "2i", 0.3566, 0.9751, 0.2829], ["H", "2i", 0.4189, 0.1538, 0.237], ["H", "2i", 0.4607, 0.0864, 0.9035], ["H", "2i", 0.4446, 0.8807, 0.6012], ["O", "2i", 0.1772, 0.739, 0.1044], ["O", "2i", 0.3077, 0.0868, 0.534], ["O", "2i", 0.3304, 0.3061, 0.4226], ["O", "2i", 0.3356, 0.2851, 0.0583], ["N", "2i", 0.0672, 0.0747, 0.3091], ["N", "2i", 0.2649, 0.5389, 0.0704], ["S", "2i", 0.2849, 0.1498, 0.4097]], "relaxed_in": "r²SCAN+rVV10", "starting_structure": "a measured one from the Crystallography Open Database"}, "values": {"electron_mass_mₑ": 8.6, "electron_masses_by_direction_mₑ": {"at 3° from a": 3.5, "at 18° from c": 24, "at 8° from the normal to the ac plane": 47}, "electron_density_of_states_mass_mₑ": 8.0, "effective_density_of_conduction_states_at_300_K_per_cm3": 5.6e+20, "conduction_bottom_at": "Γ", "distance_to_the_next_conduction_band_eV": 0.08, "hole_mass_mₑ": 22, "hole_masses_by_direction_mₑ": {"at 11° from c": 12, "at 16° from the normal to the ac plane": 28, "at 8° from the normal to the bc plane": "over 50"}, "hole_density_of_states_mass_mₑ": 13, "effective_density_of_valence_states_at_300_K_per_cm3": 1.1e+21, "valence_top_at": "near k = (0.36, 0.38, −0.54)", "distance_to_the_next_valence_band_eV": 0.0}, "ground_state": {"method": "r²SCAN+rVV10", "program": "dft", "energy_above_hull_meV_per_atom": 214, "magnetic_order": "none"}, "notes_on_the_results": {"notes": ["Holes, whose edge lies at a point near k = (0.36, 0.38, −0.54): 11.7 mₑ at 11° from c, 27.5 at 16° from the normal to the ac plane and 80 at 8° from the normal to the bc plane, with a harmonic mean of 22.4. Their density-of-states mass, with all bands and valleys, is 12.6 mₑ. At the edge's own wavevector, the next band lies 0.13 eV lower. Among the states within 0.1 eV of the edge, that vertical distance falls to zero.", "HSE06 puts the valence top at zone-boundary point k = (−0.5, 0.5, 0.5), so the holes' masses may differ from these.", "The remaining notes are on the crystal's structure and ground state.", "Its volume ends 7% smaller than in the measured structure from which it began. The calculation leaves out thermal and zero-point expansion."], "on_the_method": {"known_error": "We have no test on crystals of molecules or on bands as narrow as its electrons' and holes', whose masses depend strongly on the functional, and whose real carriers often hop as small polarons."}}, "run_times": {"this_property": ["r²SCAN+rVV10 single point with band energies, 6 runs (80 atoms, 18 k-points): from 20 s (bands at 2 k-points) to 3.5 min (bands at 320 k-points) on 16 vCPUs (Intel Xeon), summing to 11 min.", "BoltzTraP2, band interpolation and Boltzmann transport (80 atoms, 7 bands, 360 irreducible k-points): 4 s on 4 vCPUs (AMD EPYC).", "Together these used 2.9 vCPU-hours."]}}